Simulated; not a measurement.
{"formula": "ZnP2", "space_group": "P2_1/c", "property": "point defect", "of": {"defect": "C on P's site", "site": ["P", "4e", 0.0766, 0.744, 0.8948]}, "method": {"name": "HSE06 supercell at one k-point, with the atoms relaxed from where r²SCAN left them after a search in PBEsol, and corrected for its size, with r²SCAN's changes of energy in a larger supercell of 96 atoms", "program": "VASP 6.6.1, with our DFT code for the band gap and the permittivities, and pydefect 0.10.1 for the correction", "known_error": "Only two deep acceptors' levels were checked, which were 0.06 and 0.13 eV deeper than measured; those tests had no larger supercell and no relaxation in the hybrid."}, "notes": ["Only the nearest neighbours are listed, so longer bonds may be left out. An element's sites are numbered in the order in which the structure lists them."], "caution": "Some of these results are doubtful; see the notes after them.", "values": {"host_band_gap_eV": 1.44, "stable_charges": [0, -1], "further_charges_may_be_stable": true, "transition_levels": [{"charges": "0/-1", "above_valence_band_eV": null, "below_conduction_band_eV": null}]}, "structure": {"cell": {"a": 8.811, "b": 7.264, "c": 7.533, "beta": 102.34}, "sites": [["Zn", "4e", 0.082, 0.2471, 0.3945], ["Zn", "4e", 0.3923, 0.5962, 0.2243], ["P", "4e", 0.0766, 0.744, 0.8948], ["P", "4e", 0.2351, 0.5191, 0.44], ["P", "4e", 0.242, 0.5157, 0.9282], ["P", "4e", 0.3756, 0.573, 0.7165]], "relaxed_in": "r²SCAN", "starting_structure": "a calculated one from the Materials Project"}, "ground_state": {"method": "r²SCAN", "program": "our DFT code", "energy_above_hull_meV_per_atom": 0, "magnetic_order": "none"}, "notes_on_the_results": {"notes": ["Charges from +1 to −1 were calculated, in a supercell of 48 atoms whose images lie 10.3 Å apart. There, at one mean-value k-point, away from Γ, VASP relaxed 30 defect structures with PBEsol, and then, with r²SCAN, the best at each charge that the defect held. A relaxation stops, often at its first step in the second functional, once it is predicted to gain under 4 meV more in the first or 8 meV in the second, and that gain is counted. One that runs out of steps may have up to 50 meV left. The size correction (after Kumagai and Oba) uses a static permittivity of 9.7 to 10.9 by axis. Each of three sites of P had its own search through the charges. The numbers here are for the site P1, on which the defect costs least in r²SCAN, to within 0.05 eV, at a charge of 0. Of the four sites that P has, only three were calculated.", "VASP then relaxed the perfect cell and three of the defect's structures in HSE06, on the same lattice. The perfect cell's atoms moved by up to 0.02 Å, which gained 0.05 eV, and the defect's structures were given the same moves beforehand. The valence-band top is the perfect cell's highest level, moved by r²SCAN's step from its k-point to the true top. The gap of 1.44 eV is HSE06's by our DFT code on r²SCAN's structure, less the 0.01 eV by which relaxing narrowed it at the cell's k-point.", "A carrier is widely spread in the hybrid. In so small a cell its exchange with itself and the size correction then make its level too deep, so that isn't settled. In our tests such acceptors came out 0.15 to 0.35 eV deeper than measured.", "A charge of +1 isn't counted, since its last carriers are probably the band's own, which only so small a cell holds near the defect.", "With r²SCAN, VASP also relaxed the states that are stable or nearly so in a larger supercell, of 96 atoms whose images lie 12.6 Å apart, and corrected them likewise. That changed their energies by −0.19 eV at +1, −0.07 eV at 0 and −0.03 eV at −1. HSE06 wasn't run in that cell, and its energies at those charges are given the same changes.", "As the Fermi level rises through the gap, the defect's charge seems to go from +1 to 0, then −1. (+1/0) isn't settled, and came out 0.10 eV above the valence-band top and 1.33 eV below the conduction-band bottom. (0/−1) isn't settled, and came out 0.43 eV above the valence-band top and 1.00 eV below the conduction-band bottom.", "Counting from the valence-band top, the study from r²SCAN's energies, in HSE06's gap of 1.45 eV on r²SCAN's structure, has (0/−1) at 0.25 eV.", "At a charge of −1, it has 2 P at 1.82 Å and 2 Zn at 2.05 Å, where P had 2 P at 2.18 Å and 2 Zn at 2.33 Å. At a charge of 0, with one unpaired electron, it has 2 P at 1.82 Å and 2 Zn at 2.09 Å, where P had 2 P at 2.18 Å and 2 Zn at 2.33 Å. At a charge of +1, it has 2 P at 1.81 Å and 2 Zn at 2.10 Å, where P had 2 P at 2.18 Å and 2 Zn at 2.33 Å.", "The defect's own relaxation in HSE06 gained 0.02 eV at +1, 0.02 eV at 0 and 0.02 eV at −1. At a charge of +1 and 0 a carrier has a wide orbital, which in so small a cell gains up to 0.14 eV too much by exchange with itself, so it may be bound that much less.", "The following capture's numbers are only for information, and aren't settled, since its level isn't. At a charge of 0 the defect can capture an electron from the conduction-band bottom, which frees 1.00 eV. The atoms then move, by 1.0 amu^½ Å in mass-weighted distance, and give 0.10 eV to phonons, so the emission peaks at 0.91 eV. Of that relaxation, 0.02 eV is the correction for the cell's size, mostly for the ions' polarisation beyond it. The motion and its forces are only those within the cell. They relax too little within the cell for the phonons' energy to be told from noise, but by a classical estimate the band is 0.17 eV wide at half its height at 300 K. As it came, that energy is 48 meV, for a Huang–Rhys factor of 2.0, which is only for information. The two states' parabolas cross 2.1 eV up, which is the classical barrier to capture without light. Any error in HSE06's gap passes into these energies.", "The levels on the other sites are only for information, and are from r²SCAN's energies in the first supercell, counted from HSE06's valence-band top. On P3 it costs 0.34 eV more in mid-gap, and has (0/−1) at 0.22 eV. On P4 it costs 0.40 eV more in mid-gap, and has (0/−1) shallow, about 0.057 eV from the valence-band top by a hydrogen-like model.", "Another form of this crystal is 1 meV per atom lower, so this one may be unstable to a distortion that this supercell can't hold.", "The remaining notes are on the crystal's structure and ground state.", "At its size, the gap in r²SCAN is typically 20 to 40% too narrow, by our tests, and can be under half the real one."]}, "run_times": {"this_property": ["Our DFT code, r²SCAN single point (24 atoms, 24 k-points): 12 s on 4 vCPUs (AMD EPYC).", "Our DFT code, HSE06 single point with band energies (24 atoms, 36 k-points, bands at 2 k-points): 2.0 min on 32 vCPUs (AMD EPYC).", "Our DFT code, r²SCAN single point with band energies (24 atoms, 40 k-points, bands at 4 k-points): 10 s on 16 vCPUs (AMD EPYC).", "Our DFT code, r²SCAN DFPT Γ-point phonons, permittivity and Born charges with their ground state (24 atoms, 54 k-points, 250-point k-mesh for the density and further k-points of its own for the field's response): 8.6 min on 16 vCPUs (AMD EPYC).", "pydefect, finite-size charge corrections, 35 runs: 2 to 4 s each on 4 vCPUs, summing to 82 s.", "Its runs, timed or not, include those on the perfect crystal, and the semilocal search for the defect's structures."]}}